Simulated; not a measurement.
{"formula": "CrFe2Pd6", "space_group": "Fmmm", "property": "magnetic ground state among collinear orders", "method": {"name": "r²SCAN", "program": "dft", "known_error": "On metals of V to Ni other than oxides and halides in our tests, it told rightly whether a magnet has a net moment or is an antiferromagnet in 82 of 96, made strong magnets' net moments 14% too large on average, and gave moments to 13 of 22 that have no magnetic order. Its competing phases and elements may have used any of our builds. Put on one zero, their energies agreed within 0.13 meV per atom in nine of ten, but about one magnetic run in fifty ended in another state."}, "notes": ["The moments are spins alone, and a site's is that within a sphere whose radius is about 0.4 of its atom's shortest bond.", "A label such as Pd1 counts that element's sites, in the structure's order.", "Moments that are too large can reverse the polarisation's sign, as they do in iron.", "In our tests r²SCAN made most magnetic metals' net moments too large, a few by over half. A weak moment can be several times too large, and even a large one may not be real."], "caution": "Some of these results are doubtful; see the notes after them.", "structure": {"cell": {"a": 3.975, "b": 10.888, "c": 11.93}, "sites": [["Cr", "4a", 0, 0, 0], ["Fe", "8i", 0, 0, 0.3388], ["Pd", "8h", 0, 0.3391, 0], ["Pd", "16m", 0, 0.1546, 0.1692]], "relaxed_in": "r²SCAN", "starting_structure": "a calculated one from the Alexandria database"}, "values": {"magnetic_order": "ferrimagnetic", "kind_of_order_is_decided_in_this_method": true, "net_moment_μB_per_formula_unit": 4.49, "magnetisation_T": 0.41, "site_moments_μB": {"Cr": -3.21, "Fe": 3.46, "Pd1": 0.17, "Pd2": 0.23}, "spin_polarisation_at_fermi_level_percent": -48, "list_of_orders": [{"order": "the ground state's order (spins opposed in all of the Cr–Fe pairs at 2.77 Å, none of the Fe–Fe pairs at 2.91 Å and all of the Cr–Fe pairs at 5.77 Å)", "energy_meV_per_magnetic_atom": -232}, {"order": "spins opposed in all of the Cr–Fe pairs at 2.77 Å, none of the Fe–Fe pairs at 2.91 Å and none of the Cr–Fe pairs at 5.77 Å", "energy_meV_per_magnetic_atom": -189}, {"order": "spins opposed in all of the Cr–Fe pairs at 2.77 Å, all of the Fe–Fe pairs at 2.91 Å and none of the Cr–Fe pairs at 5.77 Å", "energy_meV_per_magnetic_atom": -175}, {"order": "parallel spins", "energy_meV_per_magnetic_atom": 0}]}, "ground_state": {"method": "r²SCAN", "program": "dft", "energy_above_hull_meV_per_atom": 0}, "notes_on_the_results": {"notes": ["By their coarse meshes of k-points, the list's energies can be several meV off.", "The polarisation is averaged over about 0.1 eV, and is negative since it favours the minority spin.", "Spins are opposed in all of the Cr–Fe pairs at 2.77 Å and in none of the Fe–Fe pairs at 2.91 Å.", "This is the lowest state found from 18 collinear starts. The list's distances and energies, per Cr or Fe atom, are from rougher runs with fewer k-points, on one structure close to the final one. With the two compared states relaxed and with the full k-points, this state lies 206 meV per Cr or Fe atom below parallel spins. The list leaves out further states, from −56 up."]}}